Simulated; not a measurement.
{"formula": "ZnCoCl4", "space_group": "C222_1", "property": "relaxed structure and formation energy", "method": {"name": "r²SCAN+U+rVV10 (U = 2.3 eV on Co)", "program": "dft", "known_error": "On oxides and halides with a U in our tests, it missed measured formation enthalpies by 0.03 eV per atom and volumes by 2% on average. Its competing phases and elements may have used any of our builds. Put on one zero, their energies agreed within 0.13 meV per atom in nine of ten, but about one magnetic run in fifty ended in another state."}, "notes": ["A learned potential took the relaxation's first steps, and DFT finished it. No distortion of lower symmetry was looked for, except any that an order of spins or orbitals brings, so the crystal may be unstable against one.", "The hull is built from a list of measured and predicted phases of these elements, in the same method. Most of those were relaxed by a learned potential and then loosely by DFT, which in a few left the potential's cell as it was.", "The energies of the metals with a U, and of O₂, F₂ and Cl₂, each have a shift that is fitted to measured formation enthalpies.", "A label such as Cl1 counts that element's sites, in the structure's order.", "The formation energy is relative to hcp Zn, Co's fitted energy and Cl₂'s fitted energy.", "Our list of phases has no other structure of this formula, so none was compared.", "In our tests on five chlorides and bromides, the gap in r²SCAN with a U was up to 1.5 eV too narrow.", "r²SCAN+U+rVV10 can choose the wrong magnetic order, or give one to a crystal that really has none."], "caution": "Some of these results are doubtful; see the notes after them.", "structure": {"cell": {"a": 8.522, "b": 8.69, "c": 7.907}, "sites": [["Zn", "4b", 0, 0.1529, 0.25], ["Co", "4a", 0.3504, 0, 0], ["Cl", "8c", -0.0036, 0.2836, 0.4969], ["Cl", "8c", 0.2154, -0.0032, 0.2482]], "relaxed_in": "r²SCAN+U+rVV10 (U = 2.3 eV on Co)", "before_relaxation": {"source": "a calculated one from the Alexandria database", "space_group": "C222_1", "cell": {"a": 8.96, "b": 9.012, "c": 8.347}, "sites": [["Zn", "4b", 0, 0.1678, 0.25], ["Co", "4a", 0.335, 0, 0], ["Cl", "8c", 0.0144, 0.2972, 0.4852], ["Cl", "8c", 0.2035, 0.0096, 0.2302]]}}, "values": {"formation_energy_eV_per_atom": -1.154, "energy_above_hull_meV_per_atom": 50, "band_gap_eV": 3.44, "gap_is_direct": false, "least_direct_gap_eV": 3.56, "density_g_per_cm3": 3.02, "volume_Å3_per_atom": 24.4, "magnetic_order": "antiferromagnetic", "kind_of_order_is_decided_in_this_method": true, "net_moment_μB_per_formula_unit": 0.0, "dimensions_of_bonding": 3, "is_polar": false, "nearest_neighbours_Å": {"Zn–Cl": 2.26, "Co–Cl": 2.28}, "neighbours": {"Zn": "4 Cl (2 at 2.26 and 2 at 2.28 Å) [ZnCl₄ tetrahedron, angles 106 to 120°]", "Co": "4 Cl (2 at 2.28 and 2 at 2.29 Å) [CoCl₄ tetrahedron, angles 106 to 119°]", "Cl1": "1 Zn at 2.26 Å and 1 Co at 2.29 Å (Zn–Cl–Co 115°)", "Cl2": "1 Co at 2.28 Å and 1 Zn at 2.28 Å (Co–Cl–Zn 114°)"}, "shortest_distances_of_other_pairs_Å": {"Zn–Co": 3.82}, "lowest_mixture_of_other_formulas": [{"formula": "CoCl2", "space_group": "R-3m", "share_of_atoms": 0.5, "formation_energy_eV_per_atom": -1.06, "structure_is_from": "the Materials Project"}, {"formula": "ZnCl2", "space_group": "P4_2/nmc", "share_of_atoms": 0.5, "formation_energy_eV_per_atom": -1.349, "structure_is_from": "the Materials Project"}], "energy_above_that_mixture_meV_per_atom": 50}, "notes_on_the_results": {"notes": ["Through its 4 Cl, Zn shares corners with 4 Co. Through its 4 Cl, Co shares corners with 4 Zn.", "Occupations of the d shells' natural orbitals, out of 1 for each spin, with U = 2.3 eV on Co: Co, majority 1.00 × 4, 0.99 and minority 0.99 × 2, 0.12, 0.11, 0.09.", "The electrons with a U may settle in several states, and this is the lowest that a search found in this cell.", "The band gap is indirect, from the zone-boundary point k = (0, 0, 0.5) to the zone-boundary point k = (0, 1, 0.5). The least direct gap lies at the zone-boundary point k = (0, 0, 0.5). Here k is in the reciprocal axes of the conventional cell."]}, "run_times": {"relaxation_and_ground_state": ["The learned potential PET-OMat, first guess at the structure, which DFT may not use (12 atoms): 9 s on 4 vCPUs (AMD EPYC).", "r²SCAN+U+rVV10 single point, 10 runs: from 11 s (12 atoms, 32 k-points, light settings) to 37 s (12 atoms, 32 k-points, spin-polarised) on 4 vCPUs (Intel Xeon), summing to 4.2 min.", "r²SCAN+U+rVV10 single point, 7 runs (spin-polarised): from 6 s (24 atoms, 16 k-points, light settings) to 27 s (12 atoms, 144 k-points) on 16 vCPUs, summing to 88 s.", "r²SCAN+U+rVV10 search for the lowest filling of the orbitals, 2 runs (12 atoms, 8 k-points, spin-polarised, light settings): 28 s to 2.1 min each on 4 vCPUs (Intel Xeon).", "r²SCAN+U+rVV10 relaxation (12 atoms, 32 k-points, spin-polarised, 8 steps): 41 s on 16 vCPUs (Intel Xeon).", "r²SCAN+U+rVV10 single point with band energies, 3 runs (12 atoms, 144 k-points, spin-polarised): from 14 s (bands at 45 k-points) to 38 s (bands at 76 k-points) on 16 vCPUs, summing to 73 s.", "Together these used 82 vCPU-minutes."]}}